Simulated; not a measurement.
{"formula": "ThS", "space_group": "Fm-3m", "property": "relaxed structure and ground state", "method": {"name": "r²SCAN+rVV10", "program": "dft", "spin_orbit_shift_from": {"band gap": "r²SCAN+rVV10+SOC", "formation energy": "r²SCAN+rVV10+SOC"}, "in_general": "The crystal is relaxed with density functional theory in a plane-wave PAW code, using r²SCAN+rVV10, with spin. That is r²SCAN, a meta-GGA functional, with the nonlocal rVV10 term for dispersion forces. DFT starts from a learned potential's guess (PET-MAD or PET-OMat) where that lies near the starting structure, and from the starting structure too where the guess goes far. A few collinear magnetic orders are tried wherever a moment survives, and the relaxation keeps the starting symmetry unless such an order lowers it. All this is at 0 K, for perfectly ordered crystals, without zero-point energy, spin–orbit coupling or a Hubbard U."}, "notes": ["Thorium has no stable isotope, so this crystal is radioactive."], "structure": {"cell": {"a": 5.705}, "sites": [["Th", "4a", 0, 0, 0], ["S", "4b", 0.5, 0.5, 0.5]], "relaxed_in": "r²SCAN+rVV10", "starting_structure": "a measured one from the Crystallography Open Database", "before_relaxation": {"space_group": "Fm-3m", "cell": {"a": 5.671}, "sites": [["Th", "4a", 0, 0, 0], ["S", "4b", 0.5, 0.5, 0.5]]}}, "values": {"volume_Å3_per_atom": 23.21, "density_g_per_cm3": 9.45, "formation_energy_eV_per_atom": -2.076, "cohesive_energy_eV_per_atom": 6.79, "band_gap_eV": 0.0, "formation_energy_with_spin_orbit_eV_per_atom": -2.061, "band_gap_with_spin_orbit_eV": 0.0, "magnetic_order": "none"}, "measured": ["Measured at an unlisted temperature: a = 5.671 Å (Lovell et al., Journal of Nuclear Materials 39, 303, 1971; COD 1538652). The relaxed volume is 1.8% larger."], "notes_on_the_results": {"notes": ["Relaxed ThS: space group Fm-3m, 2 atoms in the primitive cell, 23.21 Å³ per atom, 9.45 g/cm³", "Neighbours: Th has 6 S at 2.85 Å [ThS₆ octahedron]. S has 6 Th at 2.85 Å.", "Formation energy: −2.076 eV per atom, from fcc Th (space group Fm-3m) and orthorhombic S₈ (space group Fddd).", "Cohesive energy: 6.79 eV per atom, from free atoms. The elements' own are Th 6.35, S 3.08. Th's measured enthalpy of sublimation is 6.2 eV (the OECD NEA's Chemical Thermodynamics). The method's error in an element's own can carry over to a compound's. The calculated values leave out spin–orbit coupling, which lowers the cohesive energy of this crystal by 0.03 eV per atom, to 6.76. That estimate combines the change in its formation energy with those in the elements' own cohesive energies.", "Magnetism: no moments. No lower state came from starting with parallel or opposed spins. The first, coarse run had moments, which died in the relaxation.", "Band gap (r²SCAN+rVV10): none, so it is a metal. The density of states at the Fermi level, averaged over about 0.1 eV, is 0.62 per eV per atom.", "In r²SCAN+rVV10 it is a metal with spin–orbit coupling and without it. The coupling hardly changes the density of states at the Fermi level.", "In r²SCAN+rVV10 the coupling raises the formation energy by 0.015 eV per atom, to −2.061."]}, "run_times": {"this_calculation": ["r²SCAN+rVV10 single point, 8 runs: from 4 s (2 atoms, 11×11×11 k-mesh, light settings) to 9 s (4 atoms, 864 k-points, spin-polarised, light settings) on 4 vCPUs (Intel Xeon), summing to 47 s.", "r²SCAN+rVV10 relaxation, 3 runs (2 atoms, 4 steps): from 9 s (12×12×12 k-mesh, spin-polarised) to 10 s (17×17×17 k-mesh) on 4 vCPUs (Intel Xeon), summing to 29 s.", "r²SCAN+rVV10 single point with band energies (2 atoms, 1,024 k-points, bands at 145 k-points): 7 s on 4 vCPUs (Intel Xeon).", "r²SCAN+rVV10 single point with density of states (2 atoms, 14×14×14 k-mesh): 7 s on 4 vCPUs (Intel Xeon).", "r²SCAN+rVV10+SOC single point with density of states (2 atoms, 14×14×14 k-mesh): 13 s on 4 vCPUs (Intel Xeon).", "Together these used 6.9 vCPU-minutes."]}}